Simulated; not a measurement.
{"formula": "Cs2Sc2TiSe6", "space_group": "C2/m", "property": "orbital make-up of the electronic states", "method": {"name": "r²SCAN+rVV10, with Löwdin's projections of the states", "program": "our DFT code", "known_error": "In our tests on 61 crystals, our DFT code and VASP agreed within 0.05 eV on a centre and 1 point on a share nine times in ten, but another choice of orbitals often changes a share by 10 to 60% of itself, and typically moves a centre by 0.1 eV, or by 0.3 for an early metal's d and 0.7 for a metal's p."}, "notes": ["Our DFT code projects the states on free atoms' orbitals, made orthogonal by Löwdin's method, and our own script averages over energy, so counts and shares are approximate.", "A shell's centre is the mean energy of the middle 80% of its filled states, over all its element's atoms, and its marks are the means around their 10% and 90% points. Its count includes its share of the bonds, so a formally empty shell has one too.", "Energies are from the valence-band top, and states are counted down to −17 eV. A shell may have gaps between its marks, so its centre is a mean and needn't be a level. Weight in a distant band can pull a mark far out, and the centre too.", "The shares of the highest filled and the lowest empty state are means over any states that are degenerate with them. Those within 0.3 eV can differ, since a flatter band nearby can outweigh that state.", "The rest of the states lies in shells that aren't named, such as most elements' outer s, or in no orbital, as between the atoms. Most metals' empty p shells aren't projected on, so their neighbours' counts and shares take in part of that weight.", "The empty d shell of Cs isn't projected on, so the other atoms' shares take in part of that weight.", "The d shell of Sc is wide enough to take in part of the neighbours' states, so its weight in the filled states can be too high.", "These states are calculated without spin–orbit coupling, which would split Cs 5p and Se 4p."], "caution": "The crystal's structure or ground state is in some doubt; see the notes after the results.", "values": {"filled_shells": {"Cs 5p": {"electrons_per_atom": 6.0, "centre_eV": -8.89, "lower_mark_eV": -9.5, "upper_mark_eV": -8.5}, "Sc 3d": {"electrons_per_atom": 1.6, "centre_eV": null, "lower_mark_eV": null, "upper_mark_eV": -1.3}, "Ti 3d": {"electrons_per_atom": 2.5, "centre_eV": -2.68, "lower_mark_eV": null, "upper_mark_eV": -1.7}, "Se 4p": {"electrons_per_atom": 4.8, "centre_eV": -2.27, "lower_mark_eV": -3.7, "upper_mark_eV": -0.9}}, "shares_within_0.3_eV_of_the_valence_band_top_percent": {"Se 4p": 92, "Sc 3d": 3, "Ti 3d": 3, "the rest": 2}, "shares_within_0.3_eV_of_the_conduction_band_bottom_percent": {"Ti 3d": 75, "Se 4p": 10, "Sc 3d": 9, "the rest": 5}, "shares_of_the_highest_filled_state_percent": {"Se 4p": 98, "the rest": 1}, "shares_of_the_lowest_empty_state_percent": {"Ti 3d": 66, "Sc 3d": 15, "Se 4p": 9, "the rest": 9}}, "structure": {"cell": {"a": 6.664, "b": 11.524, "c": 8.741, "beta": 105.43}, "sites": [["Cs", "4g", 0, 0.1691, 0], ["Sc", "4h", 0, 0.3324, 0.5], ["Ti", "2c", 0, 0, 0.5], ["Se", "4i", 0.2613, 0, 0.3255], ["Se", "8j", 0.2228, 0.1585, 0.676]], "relaxed_in": "r²SCAN+rVV10", "starting_structure": "a calculated one from the Alexandria database"}, "ground_state": {"method": "r²SCAN+rVV10", "program": "our DFT code", "energy_above_hull_meV_per_atom": 24, "magnetic_order": "none"}, "notes_on_the_results": {"notes": ["Part of Sc 3d lies far down, among the s bands, which pull its lower mark down to −8.5 eV, and can pull its centre too, which comes out at −2.47 eV, so neither is given as a value.", "Part of Ti 3d lies far down, among the s bands, which pull its lower mark down to −6.2 eV, so that isn't given as a value.", "The highest energy at which Cs 5p holds most of the states is −8.40 eV, and the next band begins 4.05 eV above that.", "The remaining notes are on the crystal's structure and ground state.", "At its size, the gap in r²SCAN+rVV10 is typically 20 to 40% too narrow, by our tests, and can be under half the real one."]}, "run_times": {"this_property": ["Our DFT code, r²SCAN+rVV10 single point with density of states (11 atoms, 100 k-points, 700-point k-mesh for the density of states): 52 s on 16 vCPUs (Intel Xeon)."]}}